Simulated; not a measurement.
{"series": "Hf0.5Zr0.5O2 with n Ce on cation sites, in a cell of 32 formula units, as a (001) film at +2% strain", "what_changes": "the number n", "about": "These values are gathered from the members' own records, and the series may have further members that aren't given here. A pair of members is compared in the methods that have both. The methods disagree on it if two put it in opposite orders, each by more than any stated margin, and it's otherwise too close to tell if one is within that margin. Signs are counted likewise. A percentage is null where the mean size is within the margin. Agreement between methods doesn't show that they're right.", "quantities": [{"quantity": "the monoclinic (P2₁/c) phase's energy over that of the polar phase in the film's named orientation, in meV per formula unit", "methods_and_checks": ["DFT, from structures that the learned potential PET-MAD proposed. Each semilocal functional has its own relaxations, and any other method is a single point on those of r²SCAN+rVV10. A film is a bulk cell, strained from its own composition's stress-free polar phase. This phase takes its lowest orientation on that plane in r²SCAN+rVV10, while the polar one that it's set against isn't turned. The other methods mostly keep that orientation, which needn't be their lowest. The nearest checks against measurements follow, for r²SCAN+rVV10. The tetragonal phase's energy over the monoclinic's at 0 K, against the heats of that change in hot HfO2 and ZrO2: 28% too high on 2 values (mark 30%); the change is 98% off. This missed our marks. Whether the dopants with which one lab found a high remanent polarisation (Y, La, Sr, Ba, Nd, Sm and Er) favour polar over monoclinic HfO2, at 6.25%, more than those with a low one (Al, Ga, In, Mg, Co and Ni): 42 of 42 pairs go the right way. This met our marks. The order within either group wasn't tested. Which way HfO2's phases move with more Y, Sr, Ba, Mg or Ce, against experiment: 5 of 6 go the right way. This met our marks. The wrong one is Mg's."], "members": [{"member": "n = 0 (Hf16Zr16O64)", "r²SCAN+rVV10": -70.7, "r²SCAN": -87.9, "PBEsol": -87.8, "LDA": -76.8, "HSE06": -97.8}, {"member": "n = 2 (Hf15Zr15Ce2O64)", "r²SCAN+rVV10": -55.8, "r²SCAN": -73.2, "PBEsol": -73.7, "LDA": -61.7, "HSE06": -86.1}, {"member": "n = 4 (Hf14Zr14Ce4O64)", "r²SCAN+rVV10": -43.9, "r²SCAN": -60.8, "PBEsol": -61.7, "LDA": -48.6, "HSE06": -75.2}], "agreement": {"margin": 2.0, "all methods": {"on_each_member's_sign": {"agree": 3, "disagree": 0}, "on_each_pair's_order": {"agree": 3, "disagree": 0}}, "r²SCAN against r²SCAN+rVV10": {"on_each_member's_sign": {"agree": 3, "disagree": 0}, "on_each_pair's_order": {"agree": 3, "disagree": 0}, "mean_difference": -17.2, "mean_absolute_difference_as_percent_of_the_mean_size": 30.2, "mean_absolute_difference_in_changes_between_members_as_percent_of_their_mean_size": 1.9}, "PBEsol against r²SCAN+rVV10": {"on_each_member's_sign": {"agree": 3, "disagree": 0}, "on_each_pair's_order": {"agree": 3, "disagree": 0}, "mean_difference": -17.6, "mean_absolute_difference_as_percent_of_the_mean_size": 31.0, "mean_absolute_difference_in_changes_between_members_as_percent_of_their_mean_size": 3.0}, "LDA against r²SCAN+rVV10": {"on_each_member's_sign": {"agree": 3, "disagree": 0}, "on_each_pair's_order": {"agree": 3, "disagree": 0}, "mean_difference": -5.57, "mean_absolute_difference_as_percent_of_the_mean_size": 9.8, "mean_absolute_difference_in_changes_between_members_as_percent_of_their_mean_size": 5.2}, "HSE06 against r²SCAN+rVV10": {"on_each_member's_sign": {"agree": 3, "disagree": 0}, "on_each_pair's_order": {"agree": 3, "disagree": 0}, "mean_difference": -29.6, "mean_absolute_difference_as_percent_of_the_mean_size": 52.1, "mean_absolute_difference_in_changes_between_members_as_percent_of_their_mean_size": 15.7}}}, {"quantity": "the best-oriented polar phase's energy over that of the polar phase in the film's named orientation, in meV per formula unit", "methods_and_checks": ["DFT, from structures that the learned potential PET-MAD proposed. Each semilocal functional has its own relaxations, and any other method is a single point on those of r²SCAN+rVV10. A film is a bulk cell, strained from its own composition's stress-free polar phase. This phase takes its lowest orientation on that plane in r²SCAN+rVV10, while the polar one that it's set against isn't turned. The other methods mostly keep that orientation, which needn't be their lowest. The nearest checks against measurements follow, for r²SCAN+rVV10. The tetragonal phase's energy over the monoclinic's at 0 K, against the heats of that change in hot HfO2 and ZrO2: 28% too high on 2 values (mark 30%); the change is 98% off. This missed our marks. Whether the dopants with which one lab found a high remanent polarisation (Y, La, Sr, Ba, Nd, Sm and Er) favour polar over monoclinic HfO2, at 6.25%, more than those with a low one (Al, Ga, In, Mg, Co and Ni): 42 of 42 pairs go the right way. This met our marks. The order within either group wasn't tested. Which way HfO2's phases move with more Y, Sr, Ba, Mg or Ce, against experiment: 5 of 6 go the right way. This met our marks. The wrong one is Mg's."], "members": [{"member": "n = 0 (Hf16Zr16O64)", "r²SCAN+rVV10": -12.2, "r²SCAN": -12.3, "PBEsol": -11.0, "LDA": -10.4, "HSE06": -11.6}, {"member": "n = 2 (Hf15Zr15Ce2O64)", "r²SCAN+rVV10": -12.0, "r²SCAN": -12.2, "PBEsol": -10.9, "LDA": -10.5, "HSE06": -11.6}, {"member": "n = 4 (Hf14Zr14Ce4O64)", "r²SCAN+rVV10": -12.7, "r²SCAN": -12.8, "PBEsol": -11.7, "LDA": -11.5, "HSE06": -12.3}], "agreement": {"margin": 2.0, "all methods": {"on_each_member's_sign": {"agree": 3, "disagree": 0}, "on_each_pair's_order": {"agree": 0, "disagree": 0, "too_close_to_tell": 3}}, "r²SCAN against r²SCAN+rVV10": {"on_each_member's_sign": {"agree": 3, "disagree": 0}, "on_each_pair's_order": {"agree": 0, "disagree": 0, "too_close_to_tell": 3}, "mean_difference": -0.133, "mean_absolute_difference_as_percent_of_the_mean_size": 1.1, "mean_absolute_difference_in_changes_between_members_as_percent_of_their_mean_size": null}, "PBEsol against r²SCAN+rVV10": {"on_each_member's_sign": {"agree": 3, "disagree": 0}, "on_each_pair's_order": {"agree": 0, "disagree": 0, "too_close_to_tell": 3}, "mean_difference": 1.1, "mean_absolute_difference_as_percent_of_the_mean_size": 8.9, "mean_absolute_difference_in_changes_between_members_as_percent_of_their_mean_size": null}, "LDA against r²SCAN+rVV10": {"on_each_member's_sign": {"agree": 3, "disagree": 0}, "on_each_pair's_order": {"agree": 0, "disagree": 0, "too_close_to_tell": 3}, "mean_difference": 1.5, "mean_absolute_difference_as_percent_of_the_mean_size": 12.2, "mean_absolute_difference_in_changes_between_members_as_percent_of_their_mean_size": null}, "HSE06 against r²SCAN+rVV10": {"on_each_member's_sign": {"agree": 3, "disagree": 0}, "on_each_pair's_order": {"agree": 0, "disagree": 0, "too_close_to_tell": 3}, "mean_difference": 0.467, "mean_absolute_difference_as_percent_of_the_mean_size": 3.8, "mean_absolute_difference_in_changes_between_members_as_percent_of_their_mean_size": null}}}, {"quantity": "the polar phase's gap, in eV", "methods_and_checks": ["DFT, from structures that the learned potential PET-MAD proposed. Each semilocal functional has its own relaxations, and any other method is a single point on those of r²SCAN+rVV10. A film is a bulk cell, strained from its own composition's stress-free polar phase. The gap counts a defect's level. The nearest checks against measurements follow. The HSE06 gap, against a film of Hf0.5Zr0.5O2: 6% too high on 1 value (mark 10%). This met our marks."], "members": [{"member": "n = 0 (Hf16Zr16O64)", "r²SCAN+rVV10": 4.56, "r²SCAN": 4.59, "PBEsol": 4.03, "LDA": 4.04, "HSE06": 5.7}, {"member": "n = 2 (Hf15Zr15Ce2O64)", "r²SCAN+rVV10": 2.27, "r²SCAN": 2.24, "PBEsol": 2.0, "LDA": 2.06, "HSE06": 3.85}, {"member": "n = 4 (Hf14Zr14Ce4O64)", "r²SCAN+rVV10": 2.2, "r²SCAN": 2.18, "PBEsol": 1.93, "LDA": 1.98, "HSE06": 3.74}], "agreement": {"margin": 0.03, "all methods": {"on_each_member's_sign": {"agree": 3, "disagree": 0}, "on_each_pair's_order": {"agree": 3, "disagree": 0}}, "r²SCAN against r²SCAN+rVV10": {"on_each_member's_sign": {"agree": 3, "disagree": 0}, "on_each_pair's_order": {"agree": 3, "disagree": 0}, "mean_difference": -0.00667, "mean_absolute_difference_as_percent_of_the_mean_size": 0.9, "mean_absolute_difference_in_changes_between_members_as_percent_of_their_mean_size": 2.5}, "PBEsol against r²SCAN+rVV10": {"on_each_member's_sign": {"agree": 3, "disagree": 0}, "on_each_pair's_order": {"agree": 3, "disagree": 0}, "mean_difference": -0.357, "mean_absolute_difference_as_percent_of_the_mean_size": 11.8, "mean_absolute_difference_in_changes_between_members_as_percent_of_their_mean_size": 11.0}, "LDA against r²SCAN+rVV10": {"on_each_member's_sign": {"agree": 3, "disagree": 0}, "on_each_pair's_order": {"agree": 3, "disagree": 0}, "mean_difference": -0.317, "mean_absolute_difference_as_percent_of_the_mean_size": 10.5, "mean_absolute_difference_in_changes_between_members_as_percent_of_their_mean_size": 13.1}, "HSE06 against r²SCAN+rVV10": {"on_each_member's_sign": {"agree": 3, "disagree": 0}, "on_each_pair's_order": {"agree": 3, "disagree": 0}, "mean_difference": 1.42, "mean_absolute_difference_as_percent_of_the_mean_size": 47.2, "mean_absolute_difference_in_changes_between_members_as_percent_of_their_mean_size": 18.6}}}, {"quantity": "the barrier to uniform reversal by the tetragonal structure, in meV per formula unit", "methods_and_checks": ["DFT, from structures that the learned potential PET-MAD proposed. Each semilocal functional has its own relaxations, and any other method is a single point on those of r²SCAN+rVV10. A film is a bulk cell, strained from its own composition's stress-free polar phase. A barrier is its top over the starting state, so it leaves out the larger climb from any lower structure on the way. Barriers have no measured values. The nearest checks against measurements follow, for r²SCAN+rVV10. The steepest slope of a uniform reversal's energy against its polarisation, on the route where it's least, against the coercive fields along c of (111) HfO2 films with Ce, Y or Zr: 7.7 times as large on 5 values (mark 50%). This missed our marks. Films switch by nuclei and moving walls."], "members": [{"member": "n = 0 (Hf16Zr16O64)", "note": "Its own record lists a doubt. In r²SCAN the band by the tetragonal structure falls into another phase, and has its top between two forms of that, so its top (46.3 meV per formula unit) isn't counted as this route's barrier. In LDA the band by the tetragonal structure falls into another phase, and has its top between two forms of that, so its top (61.6 meV per formula unit) isn't counted as this route's barrier.", "r²SCAN+rVV10": 61.0, "PBEsol": 60.6, "HSE06": 61.8}, {"member": "n = 2 (Hf15Zr15Ce2O64)", "note": "Its own record lists a doubt. In r²SCAN the band by the tetragonal structure settled on another way than in r²SCAN+rVV10, so its top (44.9 meV per formula unit) isn't counted as this route's barrier. In LDA the band by the tetragonal structure settled on another way than in r²SCAN+rVV10, so its top (52.9 meV per formula unit) isn't counted as this route's barrier.", "r²SCAN+rVV10": 53.3, "PBEsol": 52.0, "HSE06": 52.9}, {"member": "n = 4 (Hf14Zr14Ce4O64)", "note": "No value, for a reason that its own record gives."}], "agreement": {"margin": 2.0, "all methods": {"on_each_member's_sign": {"agree": 2, "disagree": 0}, "on_each_pair's_order": {"agree": 1, "disagree": 0}}, "PBEsol against r²SCAN+rVV10": {"on_each_member's_sign": {"agree": 2, "disagree": 0}, "on_each_pair's_order": {"agree": 1, "disagree": 0}, "mean_difference": -0.85, "mean_absolute_difference_as_percent_of_the_mean_size": 1.5, "mean_absolute_difference_in_changes_between_members_as_percent_of_their_mean_size": 11.7}, "HSE06 against r²SCAN+rVV10": {"on_each_member's_sign": {"agree": 2, "disagree": 0}, "on_each_pair's_order": {"agree": 1, "disagree": 0}, "mean_difference": 0.2, "mean_absolute_difference_as_percent_of_the_mean_size": 1.0, "mean_absolute_difference_in_changes_between_members_as_percent_of_their_mean_size": 15.6}}}, {"quantity": "the barrier to uniform reversal across the cation planes, in meV per formula unit", "methods_and_checks": ["DFT, from structures that the learned potential PET-MAD proposed. Each semilocal functional has its own relaxations, and any other method is a single point on those of r²SCAN+rVV10. A film is a bulk cell, strained from its own composition's stress-free polar phase. A barrier is its top over the starting state, so it leaves out the larger climb from any lower structure on the way. Barriers have no measured values. The nearest checks against measurements follow, for r²SCAN+rVV10. The steepest slope of a uniform reversal's energy against its polarisation, on the route where it's least, against the coercive fields along c of (111) HfO2 films with Ce, Y or Zr: 7.7 times as large on 5 values (mark 50%). This missed our marks. Films switch by nuclei and moving walls."], "members": [{"member": "n = 0 (Hf16Zr16O64)", "r²SCAN+rVV10": 153.2, "r²SCAN": 173.6, "PBEsol": 155.6, "LDA": 142.1, "HSE06": 193.9}, {"member": "n = 2 (Hf15Zr15Ce2O64)", "r²SCAN+rVV10": 152.4, "r²SCAN": 172.3, "PBEsol": 154.7, "LDA": 142.3, "HSE06": 192.8}, {"member": "n = 4 (Hf14Zr14Ce4O64)", "r²SCAN+rVV10": 151.4, "r²SCAN": 171.2, "PBEsol": 154.2, "LDA": 142.7, "HSE06": 192.5}], "agreement": {"margin": 2.0, "all methods": {"on_each_member's_sign": {"agree": 3, "disagree": 0}, "on_each_pair's_order": {"agree": 0, "disagree": 0, "too_close_to_tell": 3}}, "r²SCAN against r²SCAN+rVV10": {"on_each_member's_sign": {"agree": 3, "disagree": 0}, "on_each_pair's_order": {"agree": 0, "disagree": 0, "too_close_to_tell": 3}, "mean_difference": 20.0, "mean_absolute_difference_as_percent_of_the_mean_size": 13.2, "mean_absolute_difference_in_changes_between_members_as_percent_of_their_mean_size": null}, "PBEsol against r²SCAN+rVV10": {"on_each_member's_sign": {"agree": 3, "disagree": 0}, "on_each_pair's_order": {"agree": 0, "disagree": 0, "too_close_to_tell": 3}, "mean_difference": 2.5, "mean_absolute_difference_as_percent_of_the_mean_size": 1.6, "mean_absolute_difference_in_changes_between_members_as_percent_of_their_mean_size": null}, "LDA against r²SCAN+rVV10": {"on_each_member's_sign": {"agree": 3, "disagree": 0}, "on_each_pair's_order": {"agree": 0, "disagree": 0, "too_close_to_tell": 3}, "mean_difference": -9.97, "mean_absolute_difference_as_percent_of_the_mean_size": 6.5, "mean_absolute_difference_in_changes_between_members_as_percent_of_their_mean_size": null}, "HSE06 against r²SCAN+rVV10": {"on_each_member's_sign": {"agree": 3, "disagree": 0}, "on_each_pair's_order": {"agree": 0, "disagree": 0, "too_close_to_tell": 3}, "mean_difference": 40.7, "mean_absolute_difference_as_percent_of_the_mean_size": 26.7, "mean_absolute_difference_in_changes_between_members_as_percent_of_their_mean_size": null}}}, {"quantity": "the barrier on the lowest free path found, in meV per formula unit", "methods_and_checks": ["DFT, from structures that the learned potential PET-MAD proposed. Each semilocal functional has its own relaxations, and any other method is a single point on those of r²SCAN+rVV10. A film is a bulk cell, strained from its own composition's stress-free polar phase. A barrier is its top over the starting state, so it leaves out the larger climb from any lower structure on the way. On a free path the rows of atoms needn't reverse in step, so its barrier depends on the cell's size. The main method is r²SCAN+rVV10. The other methods have only the saddle that is highest in the main one. Barriers have no measured values. The nearest checks against measurements follow, for r²SCAN+rVV10. The steepest slope of a uniform reversal's energy against its polarisation, on the route where it's least, against the coercive fields along c of (111) HfO2 films with Ce, Y or Zr: 7.7 times as large on 5 values (mark 50%). This missed our marks. Films switch by nuclei and moving walls."], "members": [{"member": "n = 0 (Hf16Zr16O64)", "note": "Its rows are in step at its top. Its own record lists a doubt. In PET-MAD the free path passes through a structure 68 meV per formula unit below both polar states. The barrier that is given counts from the start, and the climb out of that structure is larger. On the free path HSE06 has only a point at the r²SCAN+rVV10 top, and is much lower there. Its own top may lie elsewhere on that path and be higher.", "r²SCAN+rVV10": 19.9, "r²SCAN": 12.5, "PBEsol": 17.5, "LDA": 27.0, "HSE06": 10.0}, {"member": "n = 2 (Hf15Zr15Ce2O64)", "note": "Its rows are in step at its top. Its own record lists a doubt. In PET-MAD the free path passes through a structure 60 meV per formula unit below both polar states. The barrier that is given counts from the start, and the climb out of that structure is larger. On the free path HSE06 has only a point at the r²SCAN+rVV10 top, and is much lower there. Its own top may lie elsewhere on that path and be higher.", "r²SCAN+rVV10": 16.6, "r²SCAN": 9.4, "PBEsol": 14.6, "LDA": 24.0, "HSE06": 6.3}, {"member": "n = 4 (Hf14Zr14Ce4O64)", "note": "Its own record lists a doubt. In PET-MAD the free path passes through a structure 51 meV per formula unit below both polar states. The barrier that is given counts from the start, and the climb out of that structure is larger. On the free path HSE06 has only a point at the r²SCAN+rVV10 top, and is much lower there. Its own top may lie elsewhere on that path and be higher.", "r²SCAN+rVV10": 13.0, "r²SCAN": 6.5, "PBEsol": 11.4, "LDA": 18.1, "HSE06": 4.0}], "agreement": {"margin": 2.0, "all methods": {"on_each_member's_sign": {"agree": 3, "disagree": 0}, "on_each_pair's_order": {"agree": 3, "disagree": 0}}, "r²SCAN against r²SCAN+rVV10": {"on_each_member's_sign": {"agree": 3, "disagree": 0}, "on_each_pair's_order": {"agree": 3, "disagree": 0}, "mean_difference": -7.03, "mean_absolute_difference_as_percent_of_the_mean_size": 42.6, "mean_absolute_difference_in_changes_between_members_as_percent_of_their_mean_size": 13.0}, "PBEsol against r²SCAN+rVV10": {"on_each_member's_sign": {"agree": 3, "disagree": 0}, "on_each_pair's_order": {"agree": 3, "disagree": 0}, "mean_difference": -2.0, "mean_absolute_difference_as_percent_of_the_mean_size": 12.1, "mean_absolute_difference_in_changes_between_members_as_percent_of_their_mean_size": 11.6}, "LDA against r²SCAN+rVV10": {"on_each_member's_sign": {"agree": 3, "disagree": 0}, "on_each_pair's_order": {"agree": 3, "disagree": 0}, "mean_difference": 6.53, "mean_absolute_difference_as_percent_of_the_mean_size": 39.6, "mean_absolute_difference_in_changes_between_members_as_percent_of_their_mean_size": 33.3}, "HSE06 against r²SCAN+rVV10": {"on_each_member's_sign": {"agree": 3, "disagree": 0}, "on_each_pair's_order": {"agree": 3, "disagree": 0}, "mean_difference": -9.73, "mean_absolute_difference_as_percent_of_the_mean_size": 59.0, "mean_absolute_difference_in_changes_between_members_as_percent_of_their_mean_size": 18.8}}}, {"quantity": "the polarisation that reverses by the tetragonal structure, in μC/cm²", "methods_and_checks": ["DFT, from structures that the learned potential PET-MAD proposed. Each semilocal functional has its own relaxations, and any other method is a single point on those of r²SCAN+rVV10. A film is a bulk cell, strained from its own composition's stress-free polar phase. The nearest checks against measurements follow, for r²SCAN+rVV10. The polarisation by the tetragonal route, against spontaneous ones inferred from Y-doped HfO2 films: 12% off on 3 values (mark 20%). This met our marks. That polarisation, against √3 times the remanent one of (111) HfO2 films with Ce, Y or Zr: 2.1 times as large on 5 values (mark 20%); the changes are 46% off; 2 of 2 go the right way. This missed our marks. A remanent value counts only the part of a film that is polar and switches."], "members": [{"member": "n = 0 (Hf16Zr16O64)", "r²SCAN+rVV10": 46.0, "r²SCAN": 43.3, "PBEsol": 46.9, "LDA": 50.5}, {"member": "n = 2 (Hf15Zr15Ce2O64)", "r²SCAN+rVV10": 43.8, "r²SCAN": 40.8, "PBEsol": 44.4, "LDA": 47.9}, {"member": "n = 4 (Hf14Zr14Ce4O64)", "r²SCAN+rVV10": 41.3, "r²SCAN": 38.1, "PBEsol": 41.7, "LDA": 45.0}], "agreement": {"margin": 0.3, "all methods": {"on_each_member's_sign": {"agree": 3, "disagree": 0}, "on_each_pair's_order": {"agree": 3, "disagree": 0}}, "r²SCAN against r²SCAN+rVV10": {"on_each_member's_sign": {"agree": 3, "disagree": 0}, "on_each_pair's_order": {"agree": 3, "disagree": 0}, "mean_difference": -2.97, "mean_absolute_difference_as_percent_of_the_mean_size": 6.8, "mean_absolute_difference_in_changes_between_members_as_percent_of_their_mean_size": 10.6}, "PBEsol against r²SCAN+rVV10": {"on_each_member's_sign": {"agree": 3, "disagree": 0}, "on_each_pair's_order": {"agree": 3, "disagree": 0}, "mean_difference": 0.633, "mean_absolute_difference_as_percent_of_the_mean_size": 1.4, "mean_absolute_difference_in_changes_between_members_as_percent_of_their_mean_size": 10.6}, "LDA against r²SCAN+rVV10": {"on_each_member's_sign": {"agree": 3, "disagree": 0}, "on_each_pair's_order": {"agree": 3, "disagree": 0}, "mean_difference": 4.1, "mean_absolute_difference_as_percent_of_the_mean_size": 9.4, "mean_absolute_difference_in_changes_between_members_as_percent_of_their_mean_size": 17.0}}}, {"quantity": "the polarisation that reverses across the cation planes, in μC/cm²", "methods_and_checks": ["DFT, from structures that the learned potential PET-MAD proposed. Each semilocal functional has its own relaxations, and any other method is a single point on those of r²SCAN+rVV10. A film is a bulk cell, strained from its own composition's stress-free polar phase. The nearest checks against measurements follow, for r²SCAN+rVV10. The polarisation by the tetragonal route, against spontaneous ones inferred from Y-doped HfO2 films: 12% off on 3 values (mark 20%). This met our marks. That polarisation, against √3 times the remanent one of (111) HfO2 films with Ce, Y or Zr: 2.1 times as large on 5 values (mark 20%); the changes are 46% off; 2 of 2 go the right way. This missed our marks. A remanent value counts only the part of a film that is polar and switches."], "members": [{"member": "n = 0 (Hf16Zr16O64)", "r²SCAN+rVV10": 70.4, "r²SCAN": 72.5, "PBEsol": 69.8, "LDA": 68.1}, {"member": "n = 2 (Hf15Zr15Ce2O64)", "r²SCAN+rVV10": 71.6, "r²SCAN": 74.0, "PBEsol": 71.4, "LDA": 69.7}, {"member": "n = 4 (Hf14Zr14Ce4O64)", "r²SCAN+rVV10": 73.5, "r²SCAN": 76.0, "PBEsol": 73.3, "LDA": 71.9}], "agreement": {"margin": 0.3, "all methods": {"on_each_member's_sign": {"agree": 3, "disagree": 0}, "on_each_pair's_order": {"agree": 3, "disagree": 0}}, "r²SCAN against r²SCAN+rVV10": {"on_each_member's_sign": {"agree": 3, "disagree": 0}, "on_each_pair's_order": {"agree": 3, "disagree": 0}, "mean_difference": 2.33, "mean_absolute_difference_as_percent_of_the_mean_size": 3.2, "mean_absolute_difference_in_changes_between_members_as_percent_of_their_mean_size": 12.9}, "PBEsol against r²SCAN+rVV10": {"on_each_member's_sign": {"agree": 3, "disagree": 0}, "on_each_pair's_order": {"agree": 3, "disagree": 0}, "mean_difference": -0.333, "mean_absolute_difference_as_percent_of_the_mean_size": 0.5, "mean_absolute_difference_in_changes_between_members_as_percent_of_their_mean_size": 12.9}, "LDA against r²SCAN+rVV10": {"on_each_member's_sign": {"agree": 3, "disagree": 0}, "on_each_pair's_order": {"agree": 3, "disagree": 0}, "mean_difference": -1.93, "mean_absolute_difference_as_percent_of_the_mean_size": 2.7, "mean_absolute_difference_in_changes_between_members_as_percent_of_their_mean_size": 22.6}}}]}